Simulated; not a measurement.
{"material": "amorphous Si₅₀N₃₄H₁₆ at 2.310 g/cm³", "nominal_atomic_percent": {"H": 16.0, "N": 34.0, "Si": 50.0}, "how_its_cells_were_made": "Learned potentials (NEPs) cooled 6 melts of about 112 atoms (starting temperature 3200 to 3800 K) at 7 to 34 K/ps, at the stated density. Of several coolings of each, the amorphous one of lowest energy was annealed by the learned potential PET-MAD. The amorphous ones were 6 from NEP89. VASP, in r²SCAN+rVV10 without spin, then relaxed each glass's atoms at 0 K. Springs hindered gas molecules from forming while it was hot. The density is an input. So fast a quench leaves far more dangling bonds than a real film has, and the composition may really crystallise or unmix.", "cell": "Number 2 of 6. One cell's values scatter about the glass's.", "atoms_in_the_cell": {"H": 18, "N": 38, "Si": 56}, "structure": {"method": "A learned potential's quench, last relaxed in r²SCAN+rVV10 by our DFT code.", "cubic_cell_side_angstrom": 11.513, "positions_angstrom": {"H": [[7.97, 4.23, 10.37], [2.84, 1.47, 1.33], [0.19, 11.38, 1.4], [10.0, 1.35, 1.57], [0.24, 8.48, 3.72], [1.9, 5.76, 7.74], [1.82, 0.98, 7.21], [8.23, 10.01, 11.49], [9.31, 5.67, 0.77], [7.9, 1.73, 8.09], [7.86, 9.69, 8.38], [8.19, 8.08, 2.75], [5.73, 7.75, 8.78], [10.53, 7.33, 10.04], [11.13, 7.28, 1.41], [10.21, 2.43, 4.02], [5.53, 2.49, 0.32], [3.5, 1.99, 7.8]], "N": [[5.26, 9.36, 4.49], [6.07, 11.26, 10.74], [0.86, 11.46, 2.17], [5.27, 8.57, 11.25], [2.81, 8.79, 4.42], [3.56, 11.06, 2.96], [8.44, 1.48, 3.88], [4.13, 5.56, 1.18], [7.25, 8.53, 6.07], [1.32, 6.65, 5.33], [6.56, 2.17, 5.94], [9.93, 9.23, 6.78], [1.85, 6.69, 2.68], [8.63, 3.51, 1.95], [6.28, 3.39, 3.41], [7.87, 10.32, 3.7], [3.92, 9.35, 7.11], [3.82, 0.15, 5.84], [11.1, 2.3, 3.54], [5.88, 9.94, 1.7], [4.22, 8.01, 2.33], [6.08, 5.99, 10.78], [5.9, 0.17, 7.86], [7.46, 7.74, 3.36], [3.82, 2.38, 4.01], [11.49, 4.72, 1.83], [4.18, 5.5, 3.98], [1.64, 6.43, 11.48], [1.6, 0.85, 4.6], [8.14, 11.28, 6.24], [3.31, 10.66, 0.2], [10.57, 11.23, 4.74], [1.24, 10.14, 6.54], [7.61, 0.62, 1.44], [3.76, 11.31, 9.01], [2.15, 9.05, 9.34], [5.88, 0.64, 3.69], [3.56, 6.73, 9.96]], "Si": [[6.95, 9.04, 4.42], [5.59, 3.62, 6.39], [5.67, 8.15, 1.41], [0.45, 5.15, 5.11], [2.57, 10.59, 10.09], [6.61, 6.84, 6.14], [3.13, 3.61, 10.02], [6.82, 1.96, 4.25], [7.73, 11.41, 11.36], [2.32, 6.75, 6.72], [7.8, 6.2, 4.16], [6.61, 4.6, 9.88], [10.8, 0.62, 8.14], [4.79, 3.85, 4.2], [6.83, 5.14, 7.64], [9.03, 5.53, 7.52], [1.95, 7.4, 9.96], [1.11, 2.46, 10.12], [8.82, 11.44, 4.63], [1.63, 3.59, 6.35], [9.83, 5.95, 5.38], [0.72, 6.29, 1.43], [5.23, 2.73, 10.39], [0.23, 2.75, 7.92], [9.66, 0.92, 10.2], [5.17, 7.33, 10.08], [3.16, 5.59, 11.23], [2.15, 2.52, 4.37], [0.52, 0.22, 10.11], [4.38, 6.25, 5.65], [5.29, 0.57, 9.45], [2.58, 0.04, 1.63], [3.98, 9.41, 3.3], [7.16, 0.98, 7.04], [9.93, 4.33, 1.08], [7.29, 4.49, 2.54], [0.53, 3.76, 3.22], [2.09, 0.12, 6.05], [4.4, 11.0, 7.35], [1.5, 7.75, 4.03], [3.56, 6.42, 2.58], [10.26, 7.52, 7.04], [5.05, 10.21, 0.15], [5.91, 5.85, 0.99], [10.59, 4.53, 8.82], [0.2, 0.62, 3.68], [3.56, 3.48, 7.67], [8.24, 9.66, 6.96], [4.24, 0.66, 4.16], [6.77, 11.13, 2.6], [8.72, 1.76, 2.15], [10.44, 3.16, 10.69], [2.24, 9.0, 7.56], [11.02, 10.53, 6.39], [4.13, 8.58, 5.57], [11.43, 6.73, 8.98]]}}, "density": {"method": "It's an input.", "g_per_cm3": 2.31}, "pressure": {"method": "The static pressure at that density, in r²SCAN+rVV10 by our DFT code.", "known_error": "It was within 1.5 GPa of VASP's in 19 films. It depends on the quench, and isn't a prediction of a deposited film's stress.", "gpa": -1.1}, "thermal_conductivity": {"method": "Calculated by the harmonic theory of Allen and Feldman, in r²SCAN+rVV10 without spin, by our plane-wave PAW DFT code. That relaxed the cell's atoms again at its volume, to 0.003 eV/Å, and found its force constants by perturbation theory, at 500 eV and the k-point (¼, ¼, ¼). They were interpolated to 4×4×4 wavevectors, with the long-ranged forces of the Born charges. A mode's diffusivity sums its couplings to the others by the heat flux, and we gave that sum's delta function a Gaussian's standard deviation of 1.5 meV, which is four spacings of the lower half of the modes. The modes have Bose–Einstein statistics, and the structure is frozen at every temperature. Anharmonicity, the long free paths of sound waves, any electrons' heat and a film's interfaces are left out.", "known_error": "It failed its check, and can read far too low. For 17 films of silicon nitride, silicon and carbon at room temperature, it gave a median 0.7 of the measured value, and 0.4 to 1.0 for eight in ten. It told them apart no better than one constant does. Hydrogenated silicon came out at a third of the measured value, and a bulk diamond-like carbon at under a tenth. Three carbon films read 0.8 to 1.5 at room temperature, and 0.4 to 0.9 at 100 K.", "cautions": ["Some of these results are doubtful; see the notes after them."], "at_300_k_w_per_m_k": 0.828, "along_x_y_and_z_at_300_k_w_per_m_k": [0.81, 0.898, 0.775], "by_temperature_w_per_m_k": {"100 K": 0.376, "150 K": 0.553, "200 K": 0.677, "250 K": 0.765, "300 K": 0.828, "400 K": 0.909, "500 K": 0.957, "600 K": 0.986}, "notes_on_the_results": {"cautions": ["In this cell, halving or doubling the Gaussian changes the value at 100 K by 13%."]}}, "dielectric_response": {"method": "Perturbation theory in r²SCAN+rVV10 by our DFT code, on a shifted 2×2×2 mesh, with the ions' part from the harmonic modes at Γ. One soft mode can dominate that part in a cell.", "known_error": "These weren't checked against measurements, and defect levels in a quenched cell's gap can inflate them. In 16 cells the electronic constant was a median 7% above that of a method in VASP, and the static one 11%.", "electronic_dielectric_constant": 5.88, "static_dielectric_constant": 8.76, "mean_born_charges_e": {"H": -0.39, "N": -2.73, "Si": 1.98}}, "run_times": ["r²SCAN+rVV10 relaxation, perturbation theory with a field and Allen–Feldman sums in our DFT code (112 atoms): 835 s on 16 vCPUs (AMD EPYC)."]}